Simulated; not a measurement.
{"formula": "V16SiC4", "space_group": "C2/m", "property": "optical response and colour of a metal", "method": {"name": "r²SCAN", "program": "dft", "known_error": "In our tests on 21 metals, its reflectance near 633 nm missed the measured one by 4 percentage points in the median, but by 19 to 28 in copper, TiN and AuAl₂, and in an earlier test by 38 in VN."}, "notes": ["The spectrum is that of independent particles, without local fields or spin–orbit coupling. The free electrons' damping isn't calculated, but taken as 0.1 eV. The transitions between bands are smeared by 0.1 eV, and their lifetimes, which would smooth peaks and dips, are left out.", "A reflectance is a flat surface's at normal incidence, and the colour is that of its mirror reflection in daylight. They and ε are means over polarisations. The film is free-standing and has that mean ε, and the sunlight is AM1.5G. The sphere is far smaller than the wavelength, and a value for a range is a mean over photon energy.", "The lowest plasmon is taken as the first energy at which ε₁ rises through zero with an ε₂ under 2, or under 5 if that zero is sharp. The strongest peak of energy loss can lie far higher. Over 8 eV ε₁ often grazes zero, so the plasmon can be many eV wide, and another zero could have counted. Its energy hasn't been tested against measurement."], "values": {"unscreened_plasma_energy_of_free_electrons_eV": 2.09, "least_unscreened_plasma_energy_over_polarisations_eV": 1.89, "polarisation_of_plasmon_and_onset": "in the direction in which the crystal conducts best", "lowest_plasmon_eV": 23.04, "interband_onset_eV": null, "reflectance_percent": {"450 nm": 56, "550 nm": 56, "633 nm": 58, "650 nm": 58}, "permittivity_at_633_nm": {"ε1": 1.9, "ε2": 28}, "interband_ε2": {"0.5 eV": 89, "0.75 eV": 63, "1 eV": 49, "1.25 eV": 41, "1.5 eV": 35, "2 eV": 27, "3 eV": 20, "5 eV": 9.7}, "colour_CIELAB": {"L*": 80, "a*": 1, "b*": 1, "C*": 1}, "sunlight_absorbed_by_an_opaque_piece_percent": 39, "daylight_through_a_10_nm_film_percent": 16, "width_of_hyperbolic_range_eV": 0.0, "absorption_of_a_small_sphere_in_water_um2_per_um3": {"400 to 700 nm": 11, "700 to 1350 nm": 3.7}, "mean_interband_ε2_from_800_to_2500_nm": 52}, "structure": {"cell": {"a": 10.301, "b": 7.942, "c": 6.643, "beta": 117.51}, "sites": [["V", "4g", 0, 0.3235, 0], ["V", "4i", 0.1122, 0, 0.2225], ["V", "4i", 0.28, 0, 0.7041], ["V", "4i", 0.371, 0, 0.2397], ["V", "8j", 0.1155, 0.2807, 0.4591], ["V", "8j", 0.145, 0.1578, 0.8718], ["Si", "2c", 0, 0, 0.5], ["C", "8j", 0.2112, 0.2254, 0.2203]], "relaxed_in": "r²SCAN", "starting_structure": "a guess, made by putting other elements into another crystal's structure, and relaxing or resizing it with learned potentials"}, "ground_state": {"method": "r²SCAN", "program": "dft", "energy_above_hull_meV_per_atom": 36, "magnetic_order": "none"}, "notes_on_the_results": {"notes": ["The free electrons' plasma energy is 2.09 eV (2.4 at 7° from c, 1.9 nearly perpendicular to the bc plane and 1.9 along b). The plasmon is given for light polarised in the direction in which the crystal conducts best. That polarisation's ε₁ first rises through zero at 0.37 eV, but with an ε₂ of 124 that is too damped to count as a plasmon. The lowest zero that is sharp, or has little loss, is the plasmon at 23.04 eV.", "For light polarised in the direction in which the crystal conducts best, the ε₂ of the transitions between bands is already over 1 at 0.3 eV, the lowest energy that is looked at, so no onset is given. A clear window, in which it stays under 1 just above the plasmon, is looked for only where the plasmon lies under 5 eV.", "At 633 nm, depending on the polarisation, the reflectance runs from 56 to 59%, a contrast of 3 points.", "The absorption of a small sphere of it in water has no strong, clear peak between 0.5 and 5 eV, but rises to 55 μm² per μm³ by 5 eV. The sphere's plasmon needs ε₁ near −3.5 and a small ε₂.", "From 2.38 eV to 3.30 eV, ε₁ is negative for one polarisation and positive for another, and that is the widest of several such stretches. But to count as hyperbolic it has to be larger in size than ε₂ in both, and no such range is 0.05 eV wide. Within that stretch it comes nearest at 2.70 eV, where ε is −2.2 + 23i along b and 2.4 + 25i at 54° from a."]}, "run_times": {"this_property": ["r²SCAN single point with independent-particle optics (21 atoms, 288 k-points, 159 empty bands, k·p interpolation between the k-points): 2.4 h on 16 vCPUs (AMD EPYC)."]}}